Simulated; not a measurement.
{"material": "amorphous Hf₀.₇Zn₀.₃O₁.₇ on 4H-SiC", "family": "amorphous insulators on GaN and silicon carbide", "design": {"channel": "4H-SiC", "host": "Hf", "guest": "Zn", "share": 0.3, "nitrogen": 0}, "what": "one cell of amorphous Hf₀.₇Zn₀.₃O₁.₇", "formula": "Hf28Zn12O68", "method": "Quenched from the melt with the learned potential PET-MAD, which also gave the vibrations, and relaxed with its cell in r²SCAN (our DFT code). The gap with vibrations is from one snapshot, so its difference from the gap at rest is noisy. A gap is at Γ. It passes over one filled level for every 20 anions, and up to as many empty ones that are spread over fewer than ten atoms. The optical permittivity is from r²SCAN in VASP.", "check_against_measurements": {"summary": "Barriers for holes were compared with 18 photoemission values from three groups, mostly of simple oxides on GaN. A change of insulator within one group's values was 0.63 eV off, against 1.03 eV for predicting no change, but among the metal oxides alone it was hardly better than predicting no change. Barriers for electrons failed the same check (1.6 eV off, no better than no change), and oxynitrides, the interface's own dipole and the other properties are unchecked.", "properties": {"barrier for holes": {"bar": "missed, with an error in a change of 0.63 eV, where 0.5 was allowed and predicting no change gives 1.03", "least_change_taken_as_resolved": "0.65 eV"}}, "failed": {"barrier for electrons": "an error in a change of 1.63 eV, against a bar of 0.50 and 1.60 for predicting no change"}}, "known_limit": "Against 12 measured cases on GaN and SiC, ten of this method's conduction edges were within about 0.8 eV, as often high as low. MgO's was about 3 eV too low, and that of an oxide of Al and Ti 1.5 eV too high. So a change in the barrier for electrons between insulators was no better than predicting none.", "caveats": ["By our own rule, a cell is partly crystallised if its cations' strongest Bragg peak is over half a perfect crystal's. Glassy ones have 0.15 to 0.4 of it, and some lie between.", "The hybrid's gaps of these glasses can miss those of real films by about 2 eV either way. Silica's is 9.9 eV against a measured 8.9 (Afanas'ev and Stesmans, 2000), and MgO's barriers on GaN are 2.3 eV for holes and 0.1 for electrons, against a measured 1.2 and 2.8 (Supardan and colleagues, 2019)."], "quench_ps": 14.1, "partly_crystallised": false, "density_g_cm3": 8.584, "optical_permittivity_zz": 4.151, "gap_ev": {"r2scan": 3.902, "hse06": 5.031, "dielectric_dependent_pbe0": 5.688, "dielectric_dependent_pbe0_with_vibrations": 5.503}, "cations": {"Hf": {"anions_around": 6.571, "median_bond_angstrom": 2.121}, "Zn": {"anions_around": 4.25, "median_bond_angstrom": 1.981}}, "largest_force_left_ev_angstrom": 0.019, "structure_from_learned_potential": {"lattice_angstrom": [[10.999, 0.0, 0.0], [0.0, 10.999, 0.0], [0.0, 0.0, 10.999]], "sites_fractional": [["O", 0.6999, 0.4055, 0.5019], ["O", 0.3646, 0.5478, 0.3404], ["Hf", 0.6883, 0.7042, 0.325], ["O", 0.0753, 0.2135, 0.2615], ["O", 0.5317, 0.5259, 0.6314], ["O", 0.9435, 0.5475, 0.9881], ["O", 0.1031, 0.0866, 0.8803], ["O", 0.6047, 0.9781, 0.1301], ["O", 0.1296, 0.0247, 0.3769], ["Hf", 0.1458, 0.2019, 0.4364], ["O", 0.2832, 0.618, 0.5421], ["Hf", 0.8545, 0.4127, 0.8905], ["O", 0.7851, 0.6695, 0.5158], ["Zn", 0.0774, 0.942, 0.7805], ["O", 0.431, 0.5783, 0.8881], ["Zn", 0.8336, 0.6266, 0.0997], ["O", 0.9856, 0.4993, 0.7753], ["Zn", 0.3319, 0.5496, 0.1616], ["Zn", 0.0434, 0.3883, 0.6601], ["O", 0.2003, 0.6614, 0.8081], ["O", 0.6432, 0.5184, 0.2934], ["O", 0.0399, 0.872, 0.2131], ["Zn", 0.1503, 0.9125, 0.5177], ["Hf", 0.9537, 0.6409, 0.4273], ["Hf", 0.3498, 0.2602, 0.6729], ["Hf", 0.6243, 0.1136, 0.9952], ["O", 0.5205, 0.9981, 0.5862], ["O", 0.9915, 0.0703, 0.0878], ["Zn", 0.9386, 0.9348, 0.3623], ["O", 0.5898, 0.1061, 0.3956], ["Hf", 0.2851, 0.0767, 0.9154], ["Hf", 0.6428, 0.3814, 0.1672], ["Zn", 0.1459, 0.7341, 0.2142], ["Hf", 0.3537, 0.6031, 0.715], ["Hf", 0.6371, 0.3462, 0.6723], ["O", 0.5156, 0.3019, 0.8048], ["O", 0.7934, 0.0101, 0.9863], ["O", 0.5088, 0.2737, 0.0585], ["O", 0.2786, 0.2634, 0.8771], ["Hf", 0.4799, 0.926, 0.7429], ["O", 0.3547, 0.0772, 0.2603], ["O", 0.4819, 0.3151, 0.5595], ["Hf", 0.4111, 0.3931, 0.9271], ["Hf", 0.5718, 0.6424, 0.0044], ["O", 0.3153, 0.8989, 0.8296], ["O", 0.9709, 0.2977, 0.0158], ["O", 0.2105, 0.6454, 0.0774], ["Hf", 0.4274, 0.9179, 0.1508], ["Hf", 0.2616, 0.7684, 0.9531], ["O", 0.9735, 0.2411, 0.4994], ["Hf", 0.2082, 0.4872, 0.434], ["O", 0.8403, 0.9969, 0.5262], ["O", 0.2324, 0.166, 0.0861], ["Hf", 0.144, 0.0375, 0.1908], ["O", 0.9467, 0.2604, 0.7678], ["O", 0.0097, 0.8057, 0.481], ["O", 0.1171, 0.6098, 0.3362], ["O", 0.3198, 0.8786, 0.5032], ["Zn", 0.6765, 0.0582, 0.5517], ["Hf", 0.3838, 0.7354, 0.4078], ["O", 0.9032, 0.7586, 0.7459], ["O", 0.5042, 0.3329, 0.294], ["O", 0.4414, 0.0543, 0.0103], ["O", 0.4424, 0.7783, 0.0282], ["O", 0.6101, 0.9789, 0.8563], ["O", 0.8277, 0.3668, 0.2612], ["Hf", 0.3633, 0.2606, 0.1953], ["Hf", 0.7701, 0.8698, 0.8515], ["O", 0.3257, 0.4309, 0.7469], ["O", 0.2487, 0.9304, 0.0681], ["O", 0.6891, 0.844, 0.6775], ["O", 0.667, 0.7002, 0.8577], ["O", 0.0851, 0.8295, 0.9195], ["Hf", 0.0058, 0.6633, 0.8599], ["O", 0.3118, 0.7906, 0.2537], ["Hf", 0.9164, 0.1272, 0.633], ["Hf", 0.6557, 0.6577, 0.6741], ["O", 0.737, 0.1963, 0.6417], ["Hf", 0.6945, 0.0293, 0.2761], ["O", 0.7583, 0.2406, 0.9163], ["Hf", 0.5382, 0.4622, 0.4338], ["O", 0.2864, 0.3917, 0.0821], ["O", 0.0065, 0.4799, 0.4941], ["O", 0.7194, 0.4819, 0.0249], ["O", 0.7651, 0.8695, 0.3308], ["Hf", 0.422, 0.0271, 0.4369], ["O", 0.711, 0.1919, 0.154], ["O", 0.4946, 0.5, 0.0924], ["Zn", 0.1466, 0.3038, 0.0031], ["O", 0.8646, 0.7683, 0.9817], ["O", 0.8653, 0.0875, 0.2999], ["O", 0.0798, 0.0294, 0.6269], ["O", 0.2532, 0.33, 0.3405], ["Zn", 0.9554, 0.8904, 0.0601], ["O", 0.7356, 0.4785, 0.7567], ["O", 0.5029, 0.8798, 0.331], ["Hf", 0.9096, 0.2244, 0.1904], ["O", 0.5498, 0.6649, 0.446], ["O", 0.888, 0.0056, 0.7791], ["Hf", 0.9219, 0.1323, 0.918], ["O", 0.4771, 0.7435, 0.697], ["O", 0.659, 0.7136, 0.1456], ["O", 0.1912, 0.3419, 0.5724], ["Zn", 0.8529, 0.8335, 0.59], ["O", 0.3816, 0.0962, 0.7532], ["O", 0.8617, 0.643, 0.2753], ["Zn", 0.8568, 0.3689, 0.4363], ["O", 0.3047, 0.1443, 0.5163]]}, "structure_after_r2scan": {"lattice_angstrom": [[10.866, 0.314, 0.131], [0.314, 10.968, 0.087], [0.131, 0.087, 11.163]], "sites_fractional": [["O", 0.7008, 0.4026, 0.5007], ["O", 0.3577, 0.5461, 0.3357], ["Hf", 0.6699, 0.7125, 0.316], ["O", 0.0748, 0.2101, 0.265], ["O", 0.535, 0.5267, 0.6366], ["O", 0.9445, 0.5443, 0.9904], ["O", 0.1073, 0.0915, 0.8731], ["O", 0.608, 0.9817, 0.1315], ["O", 0.1495, 0.0235, 0.3793], ["Hf", 0.1473, 0.1998, 0.4373], ["O", 0.2837, 0.6097, 0.5414], ["Hf", 0.8565, 0.4168, 0.8914], ["O", 0.7818, 0.6718, 0.529], ["Zn", 0.0874, 0.9441, 0.7806], ["O", 0.4315, 0.5804, 0.8863], ["Zn", 0.8378, 0.6299, 0.1048], ["O", 0.99, 0.5024, 0.7799], ["Zn", 0.3265, 0.5465, 0.1613], ["Zn", 0.0339, 0.3874, 0.6601], ["O", 0.2045, 0.6677, 0.8084], ["O", 0.6354, 0.5208, 0.2877], ["O", 0.0357, 0.8802, 0.217], ["Zn", 0.1432, 0.9035, 0.5147], ["Hf", 0.9435, 0.6421, 0.4271], ["Hf", 0.3482, 0.264, 0.6735], ["Hf", 0.6263, 0.1165, 0.9927], ["O", 0.5189, 0.9852, 0.5765], ["O", 0.9964, 0.0741, 0.0862], ["Zn", 0.9305, 0.9305, 0.3666], ["O", 0.5791, 0.0955, 0.3883], ["Hf", 0.2879, 0.0799, 0.9161], ["Hf", 0.6397, 0.3823, 0.1664], ["Zn", 0.1432, 0.7364, 0.2165], ["Hf", 0.3589, 0.605, 0.7092], ["Hf", 0.636, 0.3509, 0.6767], ["O", 0.5202, 0.3014, 0.8109], ["O", 0.8005, 0.0084, 0.9897], ["O", 0.5074, 0.2723, 0.06], ["O", 0.2778, 0.269, 0.8798], ["Hf", 0.4927, 0.9277, 0.7415], ["O", 0.3595, 0.0736, 0.2571], ["O", 0.4818, 0.3194, 0.5646], ["Hf", 0.4067, 0.3948, 0.9263], ["Hf", 0.5754, 0.6352, 0.0004], ["O", 0.3247, 0.9032, 0.8316], ["O", 0.9671, 0.2981, 0.0119], ["O", 0.2091, 0.6528, 0.0765], ["Hf", 0.4327, 0.9169, 0.1446], ["Hf", 0.2683, 0.7705, 0.9502], ["O", 0.9729, 0.238, 0.5018], ["Hf", 0.2049, 0.4852, 0.4366], ["O", 0.8383, 0.9966, 0.5284], ["O", 0.2312, 0.1679, 0.0882], ["Hf", 0.1492, 0.0345, 0.1942], ["O", 0.9396, 0.2625, 0.7621], ["O", 0.0061, 0.8017, 0.4801], ["O", 0.1134, 0.6124, 0.3381], ["O", 0.3188, 0.8671, 0.5045], ["Zn", 0.6676, 0.0656, 0.5426], ["Hf", 0.3746, 0.7277, 0.3996], ["O", 0.9124, 0.7625, 0.751], ["O", 0.5035, 0.3328, 0.2919], ["O", 0.4439, 0.0561, 0.0106], ["O", 0.4451, 0.7772, 0.028], ["O", 0.6156, 0.9855, 0.8585], ["O", 0.8233, 0.367, 0.2591], ["Hf", 0.3641, 0.2576, 0.1943], ["Hf", 0.7767, 0.87, 0.8558], ["O", 0.3262, 0.4352, 0.7486], ["O", 0.2523, 0.9348, 0.0622], ["O", 0.6879, 0.8461, 0.6891], ["O", 0.6757, 0.6997, 0.8621], ["O", 0.0873, 0.8353, 0.922], ["Hf", 0.0136, 0.6639, 0.8665], ["O", 0.3007, 0.8073, 0.2546], ["Hf", 0.9107, 0.1241, 0.6337], ["Hf", 0.6584, 0.6563, 0.6813], ["O", 0.7278, 0.1914, 0.6403], ["Hf", 0.6983, 0.0349, 0.2697], ["O", 0.7571, 0.2416, 0.9148], ["Hf", 0.5395, 0.46, 0.4312], ["O", 0.2822, 0.3926, 0.0842], ["O", 0.003, 0.4779, 0.4903], ["O", 0.7165, 0.4794, 0.021], ["O", 0.7615, 0.8688, 0.3285], ["Hf", 0.4128, 0.0142, 0.4351], ["O", 0.716, 0.1936, 0.1502], ["O", 0.4908, 0.4991, 0.0904], ["Zn", 0.144, 0.3096, 0.0076], ["O", 0.8734, 0.7686, 0.9862], ["O", 0.8673, 0.0893, 0.3024], ["O", 0.0811, 0.0249, 0.6253], ["O", 0.2494, 0.3283, 0.3413], ["Zn", 0.9577, 0.8951, 0.0617], ["O", 0.736, 0.4794, 0.7551], ["O", 0.5067, 0.8537, 0.3202], ["Hf", 0.9118, 0.2233, 0.1889], ["O", 0.542, 0.6558, 0.4448], ["O", 0.8899, 0.0084, 0.7821], ["Hf", 0.9235, 0.1331, 0.9176], ["O", 0.4803, 0.7444, 0.7024], ["O", 0.6575, 0.711, 0.1383], ["O", 0.1898, 0.3409, 0.5749], ["Zn", 0.8512, 0.8328, 0.5964], ["O", 0.3906, 0.1004, 0.7543], ["O", 0.8531, 0.6418, 0.2791], ["Zn", 0.8598, 0.3682, 0.4296], ["O", 0.311, 0.1434, 0.5186]]}, "run_times": ["r²SCAN and HSE06 on the channel's crystal in our DFT code (8 atoms): 8 s on 16 vCPUs (Intel Xeon).", "melt, quench and vibrations of the glass with PET-MAD, 6 runs (108 atoms): 2,441 to 2,652 s each on 4 vCPUs (AMD EPYC).", "r²SCAN relaxation of the glass in our DFT code, 6 runs (108 atoms): 126 to 662 s each on 16 vCPUs (AMD EPYC, Intel Xeon).", "levels of the glass in our DFT code, once with HSE06 and twice with dielectric-dependent PBE0, 6 runs (108 atoms): 443 to 1,115 s each on 16 vCPUs (AMD EPYC, Intel Xeon).", "melt and quench of the insulator on the channel with PET-MAD, 10 runs (280 atoms): 715 to 3,038 s each on 16 vCPUs (AMD EPYC, Intel Xeon).", "r²SCAN relaxation of the stack in our DFT code, 10 runs (376 atoms): 343 to 700 s each on 16 vCPUs (AMD EPYC, Intel Xeon)."]}